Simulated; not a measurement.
{"property": "hyperfine couplings of a paramagnetic defect, as ESR and ENDOR would see them", "host": "SiGe, ordered as zinc blende (the real alloy is random)", "formula": "SiGe", "defect": "an interstitial Mn", "symbol": "Mn_i", "charge": 2, "spin_S": "5/2", "method": "Every coupling is calculated by DFT, and not measured, in the plane-wave PAW program VASP 6.6.1 (a patched build), with the tensors as in Szász, Hornos, Marsman and Gali (Phys. Rev. B 88, 075202). Each is under its method's name: the screened hybrid HSE06; DD-PBE0, an unscreened hybrid with a share of 1/ε∞ = 0.081 of exact exchange (with ε∞ from HSE06 in our DFT code); the meta-GGA r²SCAN; or the GGA PBEsol. With less exact exchange a trapped carrier tends to spread further. The cell has 216 sites, on r²SCAN's lattice from our DFT code, with the Γ point alone, a cutoff of 400 eV and the PAW files Ge_GW, Mn_pv and Si_GW. The starting structure and the spin came from an earlier search over sites, shapes and spins, in r²SCAN and HSE06 in our DFT code. HSE06 relaxed it at that spin, aiming at forces under 0.05 eV/Å. Each method was then made self-consistent at that one structure and spin, from HSE06's orbitals. To show the one k-point's error, which is probably smaller in the hybrids, PBEsol was also run on a 2×2×2 Monkhorst–Pack mesh. The contact term includes VASP's perturbative term for the core's polarisation at Mn, which VASP finds with a GGA's potential in every method. It leaves out the frozen core's polarisation at Ge and Si. No quadrupole coupling is given for Ge, as the field gradient there depends too much on the PAW file or on spin–orbit coupling. No zero-field splitting is given, since this method can't give one for spins on heavier atoms or on separate anions. The calculation is scalar-relativistic, with no spin–orbit coupling, and so has no g shift and no orbital term. It has no vibrations either. Nuclear spins, moments and abundances are from EasySpin's table, after Stone (IAEA INDC(NDS)-0658 and 0650).", "lab_check": "For transition-metal guests' own nuclei, the method missed its check against 28 measured couplings: HSE06's median error in a coupling's size was 39%, with 8 within 30%. DD-PBE0's was 39%, r²SCAN's 51% and PBEsol's 48%. Even the 16 d³ and d⁵ ions of V to Fe, which have little orbital moment, were all too small in size in HSE06, by 30 to 57%. The 5 d⁷ and d⁸ ions of Co, Ni and Cu, whose orbital term is left out, were all too large, by 15 to 216%. For nuclei other than transition-metal guests' own, the method passed its check against 73 measured couplings of 45 centres: HSE06's median error in a coupling's size was 7%, with 65 within 30%. DD-PBE0's was 7%, r²SCAN's 10% and PBEsol's 19%. HSE06's median error in 16 measured quadrupole couplings' sizes was 8%, and 58 of 71 centres had the point group of their source's model. Signs weren't checked, and many of the measured values were read from abstracts or from others' tables. Another 8 measured centres have no finished calculation.", "known_error": "In tests in HSE06 on a few centres, the largest coupling of the atom with the most spin changed by up to 7% in a cell twice as large (5 centres, in SiC, AlN, Si₃N₄ and HfO₂), by up to 3% with a higher cutoff and finer grids (9 centres), and by under 1% when relaxed further (10). In the first two of those tests, weaker couplings changed by up to 11% and 6%. All of those were at the Γ point. For five more centres in smaller cells of InGaZnO₄, In₂O₃ and ZnO, three of them at a mean-value point, the higher cutoff and finer grids changed none by over 4%. In narrower gaps the spin reaches further, and the errors are larger: for Se⁺ in Si, in PBEsol, 512 sites on a mesh changed the nearest Si's coupling by about 20%, and a weaker one by over a factor of two. Each PAW file was tested on a few small radicals or free ions, against all-electron X2C in PySCF in the same functional, with the coupling's operator by our own code. Each isotope below has VASP's error in a for the worst test with s-like spin, and for the worst with pure p or d spin, whose a comes from polarisation alone, where there was such a test. Those errors are percentages of the all-electron HSE06 value, and a positive one lies on the side away from zero. With p or d spin, much of r²SCAN's and PBEsol's difference from HSE06 in a is this error in the core's treatment, so b and the atoms' spins compare the functionals more fairly. The field gradients weren't tested in that way. Quadrupole couplings of B, Zn, Ga, Ge and In may be somewhat off. Searching 47 defects again, with three times the random moves, found a state that was over 0.1 eV lower at 5 of their 154 stable charges (3%), all in oxides.", "definitions": "Couplings are for H = S·A·I, with the state's whole spin S, and include the sign of the isotope's magnetic moment. The isotropic part a is the contact term. The axial part b is half of the dipolar principal value of largest size, so an axial tensor has a + 2b along its axis and a − b across it. At g = 2, 28.0 MHz splits a line by 1 mT. Vzz is the electric field gradient's principal value of largest size, and η is |Vxx − Vyy|/|Vzz|. In the methods other than HSE06, b and Vzz are from the principal values whose axes lie nearest to HSE06's. An atom's spin is the net spin, in electrons, of all the space that is nearer to it than to any other atom, so a vacancy's is shared among its neighbours. The parts by angular momentum are those within its PAW sphere, which misses much of a diffuse orbital and can take in some of a neighbour's. Places are in Å from the defect's middle. They and the axes are in the Cartesian frame of the primitive cell below. A small v is a vacancy.", "notes": ["Spin lies in the d shell of Mn. Except in high-spin d⁵ and octahedral d³, the missing orbital term can change its couplings by up to a factor of three, or even their sign."], "structure_in_HSE06": {"in_words": "One Mn lies between the sites, with 4 Si at 2.51 to 2.52 Å and 6 Ge at 2.83 Å.", "atoms_as_element_x_y_z_spin": ["Mn 0.00 0.00 0.00 4.27", "Si -1.45 -1.45 -1.45 0.04", "Si -1.45 1.45 1.45 0.04", "Si 1.45 1.45 -1.45 0.04", "Si 1.45 -1.45 1.45 0.04", "Ge 0.00 -2.83 0.00 0.03", "Ge 0.00 0.00 -2.83 0.03", "Ge -2.83 0.00 0.00 0.03", "Ge 2.83 0.00 0.00 0.03", "Ge 0.00 0.00 2.83 0.03", "Ge 0.00 2.83 0.00 0.03"]}, "spin_on_all_atoms_by_element": {"HSE06": {"Ge": 0.4, "Mn": 4.27, "Si": 0.33}, "DD-PBE0": {"Ge": 0.59, "Mn": 3.89, "Si": 0.52}, "r²SCAN": {"Ge": 0.56, "Mn": 3.98, "Si": 0.46}, "PBEsol": {"Ge": 0.8, "Mn": 3.44, "Si": 0.77}, "PBEsol on the mesh": {"Ge": 0.68, "Mn": 3.65, "Si": 0.67}}, "isotopes": {"⁵⁵Mn": {"I": "5/2", "γ/2π_MHz/T": 10.529, "Q_barn": 0.33, "natural_abundance_percent": 100.0, "tests_on_radicals": {"with pure d spin": {"all_electron_a_in_HSE06_MHz": -291, "VASP's_error_percent": {"HSE06": -9, "r²SCAN": 13, "PBEsol": 0}}}}, "²⁹Si": {"I": "1/2", "γ/2π_MHz/T": -8.465, "natural_abundance_percent": 4.6832, "tests_on_radicals": {"with s-like spin": {"all_electron_a_in_HSE06_MHz": -416, "VASP's_error_percent": {"HSE06": 1, "r²SCAN": -5, "PBEsol": 2}}, "with pure p spin": {"all_electron_a_in_HSE06_MHz": -145, "VASP's_error_percent": {"HSE06": 3, "r²SCAN": -15, "PBEsol": 8}}, "VASP's_error_in_b_in_HSE06_percent": -1}}, "⁷³Ge": {"I": "9/2", "γ/2π_MHz/T": -1.49, "Q_barn": -0.19, "natural_abundance_percent": 7.73, "tests_on_radicals": {"with s-like spin": {"all_electron_a_in_HSE06_MHz": -209, "VASP's_error_percent": {"HSE06": 1, "r²SCAN": -2, "PBEsol": 1}}, "with pure p spin": {"all_electron_a_in_HSE06_MHz": -60.2, "VASP's_error_percent": {"HSE06": -3, "r²SCAN": -14, "PBEsol": 0}}, "VASP's_error_in_b_in_HSE06_percent": 1}}}, "about_the_shells": "No symmetry was imposed on the runs. The approximate point group has those of the crystal's operations that keep the nearby atoms within 0.07 Å (0.2 Å in a flexible network, if its bonds match), and the main spins and their couplings within 15%, in HSE06 or on a mesh if one was run. Spins and tensors are averaged over it, since the supercell and its k-point often have less symmetry than the defect. Where they split like nuclei by more than that, the group found is too low. A shell is the nuclei of one element that lie about as far from the defect's middle and whose principal values match within about 5% of the largest, by symmetry or by chance. Its values are their mean, and its place, neighbours and axis are those of one of them. Only the defect's own atoms, those with the most spin and the most strongly coupled are given, and none that lies nearly as close to the defect's image in the next cell. The values are for one frozen structure, whose spin can be gathered on fewer atoms than ESR finds. A real centre that hops or tunnels between like distortions shows their average, and one on another of the host's sites may differ.", "approximate_point_group": "Td", "shells": [{"nucleus": "⁵⁵Mn", "count": 1, "role": "the defect's own and the one with the most spin in HSE06", "place_Å": "0.00 0.00 0.00", "neighbours": "4 Si at 2.51 to 2.52 Å and 6 Ge at 2.83 Å", "spin_on_each_atom": {"HSE06": 4.266, "DD-PBE0": 3.888, "r²SCAN": 3.983, "PBEsol": 3.436, "PBEsol on the mesh": 3.646}, "spin_in_its_sphere_in_HSE06": {"s": 0.029, "p": 0.029, "d": 4.077}, "isotropic_a_MHz": {"HSE06": -92.3, "DD-PBE0": -77.8, "r²SCAN": -47.9, "PBEsol": -69.2, "PBEsol on the mesh": -67.7}, "core's_part_of_a_in_HSE06_MHz": -210, "axial_b_MHz": {"HSE06": 0.0, "DD-PBE0": 0.0, "r²SCAN": 0.0, "PBEsol": 0.0, "PBEsol on the mesh": 0.0}, "principal_values_in_HSE06_MHz": [-92.3, -92.3, -92.3], "quadrupole_coupling_eQVzz/h_MHz": {"HSE06": 0.0, "DD-PBE0": 0.0, "r²SCAN": 0.0, "PBEsol": 0.0, "PBEsol on the mesh": 0.0}}, {"nucleus": "²⁹Si", "count": 4, "place_Å": "-1.45 1.45 1.45", "from_the_nearest_atom_with_the_most_spin_Å": 2.51, "neighbours": "4 Ge at 2.40 to 2.47 Å and 1 Mn at 2.51 Å", "spin_on_each_atom": {"HSE06": 0.04, "DD-PBE0": 0.061, "r²SCAN": 0.053, "PBEsol": 0.074, "PBEsol on the mesh": 0.074}, "spin_in_its_sphere_in_HSE06": {"s": -0.002, "p": 0.008, "d": 0.004}, "isotropic_a_MHz": {"HSE06": 3.64, "DD-PBE0": 3.58, "r²SCAN": 1.88, "PBEsol": 3.2, "PBEsol on the mesh": 2.29}, "axial_b_MHz": {"HSE06": 0.87, "DD-PBE0": 1.05, "r²SCAN": 1.09, "PBEsol": 1.04, "PBEsol on the mesh": 0.96}, "principal_values_in_HSE06_MHz": [5.39, 2.77, 2.77], "axis_of_b_in_HSE06": "0.58 -0.58 -0.58"}, {"nucleus": "⁷³Ge", "count": 6, "place_Å": "0.00 2.83 0.00", "from_the_nearest_atom_with_the_most_spin_Å": 2.83, "neighbours": "4 Si at 2.40 to 2.47 Å and 1 Mn at 2.83 Å", "spin_on_each_atom": {"HSE06": 0.035, "DD-PBE0": 0.043, "r²SCAN": 0.04, "PBEsol": 0.043, "PBEsol on the mesh": 0.045}, "spin_in_its_sphere_in_HSE06": {"s": 0.003, "p": 0.017, "d": 0.001}, "isotropic_a_MHz": {"HSE06": -2.03, "DD-PBE0": -1.81, "r²SCAN": -2.25, "PBEsol": -1.66, "PBEsol on the mesh": -1.98}, "axial_b_MHz": {"HSE06": -0.51, "DD-PBE0": -0.58, "r²SCAN": -0.59, "PBEsol": -0.57, "PBEsol on the mesh": -0.55}, "principal_values_in_HSE06_MHz": [-3.04, -1.56, -1.48], "axis_of_b_in_HSE06": "0.71 0.00 -0.71"}, {"nucleus": "²⁹Si", "count": 12, "place_Å": "-4.18 -1.40 1.41", "from_the_nearest_atom_with_the_most_spin_Å": 4.63, "neighbours": "4 Ge at 2.40 Å", "spin_on_each_atom": {"HSE06": 0.006, "DD-PBE0": 0.008, "r²SCAN": 0.007, "PBEsol": 0.009, "PBEsol on the mesh": 0.011}, "spin_in_its_sphere_in_HSE06": {"s": 0.001, "p": 0.002}, "isotropic_a_MHz": {"HSE06": -1.14, "DD-PBE0": -1.39, "r²SCAN": -1.59, "PBEsol": -1.69, "PBEsol on the mesh": -2.06}, "axial_b_MHz": {"HSE06": -0.24, "DD-PBE0": -0.25, "r²SCAN": -0.23, "PBEsol": -0.24, "PBEsol on the mesh": -0.23}, "principal_values_in_HSE06_MHz": [-1.62, -0.93, -0.86], "axis_of_b_in_HSE06": "0.80 0.43 -0.43"}, {"nucleus": "⁷³Ge", "count": 4, "place_Å": "-2.84 2.84 2.84", "from_the_nearest_atom_with_the_most_spin_Å": 4.91, "neighbours": "4 Si at 2.40 Å", "spin_on_each_atom": {"HSE06": 0.018, "DD-PBE0": 0.024, "r²SCAN": 0.022, "PBEsol": 0.025, "PBEsol on the mesh": 0.027}, "spin_in_its_sphere_in_HSE06": {"s": 0.002, "p": 0.01, "d": 0.001}, "isotropic_a_MHz": {"HSE06": -0.88, "DD-PBE0": -0.55, "r²SCAN": -0.89, "PBEsol": -0.21, "PBEsol on the mesh": -0.88}, "axial_b_MHz": {"HSE06": -0.27, "DD-PBE0": -0.34, "r²SCAN": -0.35, "PBEsol": -0.33, "PBEsol on the mesh": -0.34}, "principal_values_in_HSE06_MHz": [-1.41, -0.61, -0.61], "axis_of_b_in_HSE06": "0.58 -0.58 -0.58"}, {"nucleus": "²⁹Si", "count": 12, "place_Å": "-4.18 1.38 4.18", "from_the_nearest_atom_with_the_most_spin_Å": 6.07, "neighbours": "4 Ge at 2.40 Å", "spin_on_each_atom": {"HSE06": 0.004, "DD-PBE0": 0.007, "r²SCAN": 0.007, "PBEsol": 0.011, "PBEsol on the mesh": 0.008}, "spin_in_its_sphere_in_HSE06": {"p": 0.002}, "isotropic_a_MHz": {"HSE06": -0.34, "DD-PBE0": -0.35, "r²SCAN": -0.55, "PBEsol": -0.42, "PBEsol on the mesh": -0.81}, "axial_b_MHz": {"HSE06": -0.16, "DD-PBE0": -0.23, "r²SCAN": -0.23, "PBEsol": -0.27, "PBEsol on the mesh": -0.2}, "principal_values_in_HSE06_MHz": [-0.66, -0.18, -0.17], "axis_of_b_in_HSE06": "0.70 0.17 -0.70"}], "agreement_between_methods": {"about": "Each is against HSE06. The overlap is 1 − Σ|s − s′|/Σ(|s| + |s′|) over all atoms, and is 1 where their spins are the same. The counts and the mean are over the shells above that have a principal value of 5 MHz or more in HSE06, and the mean is of the changes' sizes, in the principal value whose axis lies nearest to that of HSE06's largest.", "DD-PBE0": {"overlap_of_the_atoms'_spins": 0.92, "shells_with_the_same_sign_of_a": "2 of 2", "same_strongest_shell": true, "mean_change_in_the_largest_principal_value_percent": 11}, "r²SCAN": {"overlap_of_the_atoms'_spins": 0.94, "shells_with_the_same_sign_of_a": "2 of 2", "same_strongest_shell": true, "mean_change_in_the_largest_principal_value_percent": 36}, "PBEsol": {"overlap_of_the_atoms'_spins": 0.83, "shells_with_the_same_sign_of_a": "2 of 2", "same_strongest_shell": true, "mean_change_in_the_largest_principal_value_percent": 13}}, "host_crystal": {"space_group": "F-43m", "primitive_cell_Å": ["2.7734 -2.7734 0.0000", "-2.7734 0.0000 -2.7734", "2.7734 2.7734 0.0000"], "supercell_matrix": [[3, 6, 3], [3, 0, 3], [3, 0, -3]], "nearest_image_Å": 16.6}, "run_times": ["a rough start in PBEsol or PBEsol+U, an HSE06 relaxation, and the couplings in HSE06 and then in the three other methods, and in PBEsol on a mesh, in VASP (217 atoms): 11,026 s on 32 vCPUs (AMD EPYC)."]}